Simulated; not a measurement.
{"formula": "Ba4GaON3", "space_group": "Pbca", "property": "orbital make-up of the electronic states", "method": {"name": "r²SCAN, with Löwdin's projections of the states", "program": "our DFT code", "known_error": "In our tests on 61 crystals, our DFT code and VASP agreed within 0.05 eV on a centre and 1 point on a share nine times in ten, but another choice of orbitals often changes a share by 10 to 60% of itself, and typically moves a centre by 0.1 eV, or by 0.3 for an early metal's d and 0.7 for a metal's p."}, "notes": ["Our DFT code projects the states on free atoms' orbitals, made orthogonal by Löwdin's method, and our own script averages over energy, so counts and shares are approximate.", "A shell's centre is the mean energy of the middle 80% of its filled states, over all its element's atoms, and its marks are the means around their 10% and 90% points. Its count includes its share of the bonds, so a formally empty shell has one too.", "Energies are from the valence-band top, and states are counted down to −12 eV, or −17 for Ba 5p and Ga 4s. A shell may have gaps between its marks, so its centre is a mean and needn't be a level. Weight in a distant band can pull a mark far out, and the centre too.", "The shares of the highest filled and the lowest empty state are means over any states that are degenerate with them. Those within 0.3 eV can differ, since a flatter band nearby can outweigh that state.", "The rest of the states lies in shells that aren't named, such as most elements' outer s, or in no orbital, as between the atoms. Most metals' empty p shells aren't projected on, so their neighbours' counts and shares take in part of that weight.", "The empty d shell of Ba is projected on for the shares, and not for the counts.", "The d shell of Ba is wide enough to take in part of the neighbours' states, so its weight in the filled states can be too high.", "These states are calculated without spin–orbit coupling, which would split Ba 5p.", "The remaining notes are on the crystal's structure and ground state.", "The gap in r²SCAN is typically 20 to 30% too narrow, by our tests."], "caution": "Some of these results are doubtful; see the notes after them.", "values": {"filled_shells": {"Ba 5p": {"electrons_per_atom": 5.9, "centre_eV": -12.53, "lower_mark_eV": -13.8, "upper_mark_eV": -11.3}, "Ga 4s": {"electrons_per_atom": 0.9, "centre_eV": -7.53, "lower_mark_eV": -15.0, "upper_mark_eV": -4.5}, "Ga 4p": {"electrons_per_atom": 1.3, "centre_eV": -2.87, "lower_mark_eV": -10.5, "upper_mark_eV": -1.6}, "O 2p": {"electrons_per_atom": 5.3, "centre_eV": -2.17, "lower_mark_eV": -2.6, "upper_mark_eV": -1.7}, "N 2p": {"electrons_per_atom": 4.5, "centre_eV": -1.31, "lower_mark_eV": -3.2, "upper_mark_eV": -0.4}}, "shares_within_0.3_eV_of_the_valence_band_top_percent": {"N 2p": 79, "Ba 5d": 10, "O 2p": 1, "Ga 4p": 1, "the rest": 9}, "shares_within_0.3_eV_of_the_conduction_band_bottom_percent": {"Ba 5d": 68, "Ga 4p": 13, "N 2p": 11, "O 2p": 1, "the rest": 7}, "shares_of_the_highest_filled_state_percent": {"N 2p": 87, "Ba 5d": 4, "O 2p": 1, "the rest": 8}, "shares_of_the_lowest_empty_state_percent": {"Ba 5d": 68, "Ga 4p": 11, "N 2p": 10, "the rest": 10}}, "structure": {"cell": {"a": 7.876, "b": 24.719, "c": 7.865}, "sites": [["Ba", "8c", 0.0172, 0.0609, 0.1464], ["Ba", "8c", 0.0515, 0.7347, 0.7364], ["Ba", "8c", 0.1408, 0.5625, 0.8359], ["Ba", "8c", 0.1906, 0.149, 0.4661], ["Ga", "8c", 0.2025, 0.1712, 0.0154], ["O", "8c", 0.2613, 0.0266, 0.5219], ["N", "8c", 0.0714, 0.1275, 0.8609], ["N", "8c", 0.1415, 0.6316, 0.1508], ["N", "8c", 0.1874, 0.2471, 0.0094]], "relaxed_in": "r²SCAN", "starting_structure": "a measured one from the Crystallography Open Database"}, "ground_state": {"method": "r²SCAN", "program": "our DFT code", "energy_above_hull_meV_per_atom": 50, "magnetic_order": "none"}, "notes_on_the_results": {"notes": ["What a shell has below the lowest energy that is counted, as in the 2s bands of N, O and F, is left out, so its count can be short. That limit may run through a band here, so the marks and centres of Ga 4p may depend on it.", "The highest energy at which Ba 5p holds most of the states is −10.40 eV, and the next band begins 5.70 eV above that."]}, "run_times": {"this_property": ["Our DFT code, r²SCAN single point with density of states, 2 runs (72 atoms, 48 k-points, 147-point k-mesh for the density of states): 9.0 to 9.2 min each on 16 vCPUs (AMD EPYC).", "Of these, the runs added for the analysis of the shells (methods run: r²SCAN) used 2.4 vCPU-hours.", "Of these, the runs added for the analysis of the band edges (methods run: r²SCAN) used 2.4 vCPU-hours.", "A calculation may also rest on runs that weren't added for it."]}}